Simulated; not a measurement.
{"material": "amorphous Zr₆₈Nb₂₂B₁₀", "nominal_atomic_percent": {"B": 10.0, "Nb": 22.0, "Zr": 68.0}, "how_its_cells_were_made": "The learned potential PET-MAD-S 1.6 cooled 6 melts of about 100 atoms (starting temperature 3800 to 4500 K) at 100 to 120 K/ps, with its pressure corrected to DFT's, to 45% of their starting temperature, and then to 300 K in a few ps. VASP, in r²SCAN at one k-point, without spin, then relaxed each glass's atoms and volume at 0 K. So fast a quench leaves more disorder than a real glass has, and the composition may really crystallise or unmix.", "cell": "Number 4 of 6. One cell's values scatter about the glass's.", "atoms_in_the_cell": {"B": 10, "Nb": 22, "Zr": 68}, "structure": {"method": "A learned potential's quench, relaxed in r²SCAN by VASP.", "cubic_cell_side_angstrom": 12.679, "positions_angstrom": {"B": [[9.25, 3.96, 3.2], [3.7, 7.9, 4.58], [1.75, 10.44, 0.74], [9.46, 2.89, 7.77], [4.07, 0.14, 9.75], [1.6, 2.83, 12.56], [9.39, 6.51, 12.49], [0.36, 6.52, 11.08], [3.07, 1.5, 9.44], [5.73, 1.16, 1.08]], "Nb": [[7.13, 2.14, 12.09], [1.51, 9.0, 7.86], [7.14, 3.45, 7.0], [4.86, 4.68, 11.34], [11.75, 12.44, 10.45], [9.63, 5.4, 4.97], [7.05, 10.58, 6.15], [9.34, 8.02, 3.82], [8.09, 3.6, 9.71], [8.13, 0.97, 7.77], [4.66, 2.22, 3.01], [5.85, 9.79, 1.34], [6.22, 11.75, 8.7], [10.51, 10.05, 1.84], [12.24, 11.33, 0.43], [4.31, 3.28, 5.89], [2.02, 4.75, 11.26], [5.97, 3.67, 1.26], [5.73, 11.89, 3.06], [9.91, 0.53, 12.59], [1.8, 2.26, 7.03], [2.06, 3.55, 4.34]], "Zr": [[10.1, 10.23, 11.38], [11.71, 3.58, 3.37], [8.99, 10.48, 8.67], [3.35, 9.33, 2.55], [12.11, 6.59, 4.22], [0.28, 4.98, 8.98], [12.06, 7.08, 6.96], [10.77, 5.21, 11.12], [9.3, 3.44, 0.78], [7.8, 11.71, 0.74], [11.47, 10.1, 4.62], [9.51, 2.32, 5.29], [2.0, 6.4, 3.0], [6.99, 3.68, 4.24], [0.22, 4.94, 0.76], [6.94, 9.83, 11.02], [3.89, 10.21, 8.98], [4.13, 7.51, 6.93], [1.55, 11.51, 6.26], [1.97, 12.57, 11.81], [1.55, 12.27, 8.88], [10.36, 6.03, 1.92], [0.85, 2.29, 10.13], [5.11, 7.0, 1.06], [2.25, 7.25, 12.64], [5.08, 7.5, 10.75], [9.29, 8.49, 6.57], [10.43, 2.55, 10.1], [12.57, 1.07, 5.09], [3.21, 4.39, 1.34], [9.49, 5.4, 8.04], [11.85, 10.46, 7.86], [0.82, 9.71, 10.93], [4.63, 5.62, 4.01], [0.95, 11.53, 3.0], [4.19, 0.56, 7.34], [8.71, 7.5, 10.24], [3.35, 3.99, 8.76], [9.64, 11.96, 5.94], [1.94, 5.66, 6.21], [2.31, 7.1, 9.49], [10.76, 0.28, 2.74], [6.56, 8.6, 8.13], [1.49, 8.76, 5.02], [8.27, 10.84, 3.53], [7.37, 5.52, 12.06], [12.06, 1.89, 0.22], [11.5, 7.91, 9.49], [5.46, 12.34, 11.68], [6.58, 0.78, 5.31], [6.13, 8.46, 4.05], [7.09, 6.29, 5.94], [11.41, 7.85, 12.45], [3.89, 2.17, 11.97], [6.14, 5.51, 8.77], [11.89, 3.85, 6.53], [1.56, 1.8, 2.11], [3.15, 0.57, 4.49], [0.39, 8.72, 2.02], [3.63, 12.35, 1.44], [8.27, 8.38, 0.87], [7.54, 5.98, 2.63], [8.38, 0.14, 10.43], [11.34, 0.96, 7.84], [7.8, 1.42, 2.53], [3.69, 9.88, 12.1], [5.7, 2.08, 9.41], [4.26, 10.37, 5.6]]}}, "density": {"method": "The volume that VASP's r²SCAN gave after the learned potential's quench.", "known_error": "Against 31 measured amorphous metals it was 3% high on average, and its root-mean-square error in a change was 9%.", "g_per_cm3": 6.81}, "resistivity": {"method": "Calculated by the Kubo–Greenwood formula, in r²SCAN without spin, by our plane-wave PAW DFT code, at 500 eV on a shifted 3×3×3 mesh. The formula's delta function is broadened to a half-width of 0.1 eV at 1/e of its height. The conductivity is averaged over the axes. The structure is VASP's relaxed one, with no thermal motion, so the temperature enters only by the Fermi function. Spin–orbit coupling, localisation beyond the cell, and a real sample's impurities, voids and surfaces are left out.", "known_error": "It narrowly missed our bar on 93 measured amorphous metals with under 40% of Mn, Fe and Co. It was about 10% low on average, and the root-mean-square error of the logarithm was 26% (32% among films), against 53% for one constant. By a split made afterwards, the 71 that are based on transition metals give 21% against 28%, with 83% of clearly different pairs in the right order, where our bar is 85%. All ten that measure over 300 µΩ cm came out at 0.4 to 0.7 of that. Only one of the 93 held nitrogen, and none was a boride or phosphide of an early transition metal.", "at_300_k_microohm_cm": 145.0, "at_other_broadenings_microohm_cm": {"0.05 eV": 150.0, "0.2 eV": 138.0, "0.4 eV": 132.0}, "notes_on_the_results": {"cautions": ["Among the checked alloys that were calculated at 100 to 200 µΩ cm, one constant did as well as this method (22%), so a small difference from another such alloy may not be real."]}}, "density_of_states": {"method": "Our sums over the same levels, in r²SCAN without spin, by our plane-wave PAW DFT code, each broadened by exp(−x²/s²) with s = 0.15 eV, and counting both spins.", "known_error": "It wasn't checked against measurements. A measured Sommerfeld coefficient is larger than the bare one, by the electrons' coupling to vibrations and spins.", "at_the_fermi_level_per_ev_and_atom": 0.96}, "run_times": ["r²SCAN ground state and Kubo–Greenwood sums in our DFT code (100 atoms): 335 s on 16 vCPUs (AMD EPYC)."]}